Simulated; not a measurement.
{"formula": "LaCuZn2", "space_group": "Cmcm", "property": "orbital make-up of the electronic states", "method": {"name": "r²SCAN, with Löwdin's projections of the states", "program": "our DFT code", "known_error": "In our tests on 61 crystals, our DFT code and VASP agreed within 0.05 eV on a centre and 1 point on a share nine times in ten, but another choice of orbitals often changes a share by 10 to 60% of itself, and typically moves a centre by 0.1 eV, or by 0.3 for an early metal's d and 0.7 for a metal's p."}, "notes": ["Our DFT code projects the states on free atoms' orbitals, made orthogonal by Löwdin's method, and our own script averages over energy, so counts and shares are approximate.", "A shell's centre is the mean energy of the middle 80% of its filled states, over all its element's atoms, and its marks are the means around their 10% and 90% points. Its count includes its share of the bonds, so a formally empty shell has one too.", "In our tests against measurement (in arXiv:1505.05245 and arXiv:2007.11150), r²SCAN put the d states of Zn and Cd 1.6 to 3.2 eV too high.", "Energies are from the Fermi level, and states are counted down to −12 eV, or −17 for La 5d and Zn 3d. A shell may have gaps between its marks, so its centre is a mean and needn't be a level. Weight in a distant band can pull a mark far out, and the centre too.", "Densities of states are of both spins, and are converged to about 5%, except beside narrow peaks and in dips. Those at the Fermi level are averaged over about 0.1 eV, so beside a steep edge they take in its tail.", "The d shell of La is wide enough to take in part of the neighbours' states, so its weight in the filled states and at the Fermi level can be too high.", "The f shell of La is empty in the free atom, so its count is mixed in from other states, and its weight in the filled states and at the Fermi level depends much on the projection."], "caution": "Some of these results are doubtful; see the notes after them.", "values": {"filled_shells": {"La 5d": {"electrons_per_atom": 2.9, "centre_eV": -2.4, "lower_mark_eV": -5.8, "upper_mark_eV": -0.4}, "La 4f": {"electrons_per_atom": 0.2, "centre_eV": -1.55, "lower_mark_eV": -4.6, "upper_mark_eV": -0.2}, "Cu 3d": {"electrons_per_atom": 9.7, "centre_eV": -3.41, "lower_mark_eV": -4.0, "upper_mark_eV": -2.8}, "Zn 3d": {"electrons_per_atom": 9.9, "centre_eV": -7.42, "lower_mark_eV": -7.7, "upper_mark_eV": -7.2}}, "states_at_the_fermi_level_per_eV_per_atom": 0.42, "mean_states_per_eV_per_atom_in_ranges_from_the_fermi_level": {"−1.5 to 0 eV": 0.45, "−0.3 to 0 eV": 0.4, "0 to 0.3 eV": 0.51, "0 to 1.5 eV": 0.57}, "shares_at_the_fermi_level_percent": {"La 5d": 51, "La 4f": 5, "Cu 3d": 3, "Zn 3d": 1, "the rest": 40}, "states_at_the_fermi_level_per_eV_per_atom_of_its_element": {"La 5d": 0.85, "La 4f": 0.086, "Cu 3d": 0.052, "Zn 3d": 0.009}}, "structure": {"cell": {"a": 4.403, "b": 9.796, "c": 7.039}, "sites": [["La", "4c", 0, 0.0733, 0.25], ["Cu", "4c", 0, 0.784, 0.25], ["Zn", "8f", 0, 0.3573, 0.0608]], "relaxed_in": "r²SCAN", "starting_structure": "a calculated one from the Alexandria database"}, "ground_state": {"method": "r²SCAN", "program": "our DFT code", "energy_above_hull_meV_per_atom": 21, "magnetic_order": "none"}, "notes_on_the_results": {"notes": ["Within 1.5 eV of the Fermi level the density of states, per eV and atom and averaged over about 0.1 eV, is highest (0.90) at the upper end of that range. Within 1.5 eV of the Fermi level it is lowest (0.32) at +0.85 eV.", "The rest of the states lies in shells that aren't named, such as most elements' outer s, or in no orbital, as between the atoms. At the Fermi level it is so large that the named shells are a poor description. Most metals' empty p shells aren't projected on, so their neighbours' counts and shares take in part of that weight."]}, "run_times": {"this_property": ["Our DFT code, r²SCAN single point with density of states (8 atoms, 405 k-points, 2,560-point k-mesh for the density of states): 27 s on 16 vCPUs (AMD EPYC)."]}}